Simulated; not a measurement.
{"formula": "Rb2RuCl4F2", "space_group": "C2/m", "property": "electric field gradients and quadrupole couplings", "method": {"name": "r²SCAN+rVV10", "program": "dft", "known_error": "In our tests on 74 crystals, none a known magnet or with a U, 83 quadrupole couplings lay typically 10% from the measured ones, but small ones can be far off, and in four salts with nearly degenerate d orbitals Fe's Mössbauer splittings were mostly 1.6 to 3 times too large."}, "notes": ["The gradients are for atoms at rest. Vzz is the tensor's principal value of largest size. A coupling is the size of eQVzz/h, for the isotope's tabulated quadrupole moment Q (Stone, IAEA, INDC(NDS)-0833, 2021). A site's number counts its element's sites in the structure's order.", "The gradients are those of the magnetic state, whose order, uneven filling of the orbitals or slight distortion can give a site a gradient or an asymmetry that the structure's symmetry forbids. Where it makes a site's atoms differ, the largest is given. An NQR line leaves out the hyperfine field of that order, which would split it.", "The remaining notes are on the crystal's structure and ground state.", "Without a U, the gap in r²SCAN+rVV10 of a compound with moments on an open d shell can be several times too narrow.", "r²SCAN+rVV10 can choose the wrong magnetic order, or give one to a crystal that really has none."], "caution": "The crystal's structure or ground state is in some doubt; see the notes after the results.", "values": {"sites": {"Rb": {"Vzz_1e21_V_per_m2": -0.68, "asymmetry": 0.49, "isotope": "87Rb", "quadrupole_coupling_size_MHz": 2.21, "highest_NQR_line_MHz": 1.15}, "Ru": {"Vzz_1e21_V_per_m2": 16.5, "asymmetry": 0.06, "isotope": "101Ru", "quadrupole_coupling_size_MHz": 183, "highest_NQR_line_MHz": 54.9}, "Cl1": {"Vzz_1e21_V_per_m2": 17.3, "asymmetry": 0.32, "Vzz_axis": "along b (towards a neighbouring Ru)", "isotope": "35Cl", "quadrupole_coupling_size_MHz": 34.1, "highest_NQR_line_MHz": 17.4}, "Cl2": {"Vzz_1e21_V_per_m2": 17.5, "asymmetry": 0.28, "Vzz_axis": "towards a neighbouring Ru", "isotope": "35Cl", "quadrupole_coupling_size_MHz": 34.5, "highest_NQR_line_MHz": 17.5}, "F": {"Vzz_1e21_V_per_m2": 12.0, "asymmetry": 0.03}}}, "structure": {"cell": {"a": 9.077, "b": 9.842, "c": 6.664, "beta": 132.64}, "sites": [["Rb", "4g", 0, 0.2161, 0], ["Ru", "2c", 0, 0, 0.5], ["Cl", "4h", 0, 0.239, 0.5], ["Cl", "4i", 0.2808, 0, 0.9714], ["F", "4i", 0.1638, 0, 0.419]], "relaxed_in": "r²SCAN+rVV10", "starting_structure": "a calculated one, made by putting other elements into a structure from the Materials Project or the Crystallography Open Database and relaxing it with the learned potential PET-OMat"}, "ground_state": {"method": "r²SCAN+rVV10", "program": "dft", "energy_above_hull_meV_per_atom": 8, "magnetic_order": "antiferromagnetic"}, "notes_on_the_results": {"notes": ["By Löwdin's projections, Cl1's p orbital along the axis of Vzz holds 1.62 electrons, and the two across it 1.94 each on average; Cl2's p orbital along the axis of Vzz holds 1.62 electrons, and the two across it 1.93 each on average. These counts move charge from anions to cations, so they compare only between sites with like neighbours, and to about 0.03 electron. In our tests such counts followed large changes of a gradient, but not always those of about 10%.", "The remaining notes are on the crystal's structure and ground state.", "The ground state leaves out spin–orbit coupling, which is strong on Ru, and can change or remove the moments, and with them the order and any gap."]}, "run_times": {"this_property": ["r²SCAN+rVV10 single point with electric field gradients (18 atoms, 96 k-points, spin-polarised): 50 s on 16 vCPUs (AMD EPYC).", "r²SCAN+rVV10 single point (18 atoms, 96 k-points, spin-polarised): 50 s on 16 vCPUs (AMD EPYC).", "Together these used 27 vCPU-minutes."]}}